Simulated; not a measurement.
{"formula": "TiV15O24", "space_group": "P1", "property": "surface energy and work function", "of": {"face": "(0 1 1)", "terminations": ["4 O, with 4 V at 0.45 Å, 4 O at 1.15 Å, 4 V at 1.84 Å, 4 O at 2.28 Å, 4 O at 3.66 Å and TiV3 at 4.10 Å beneath it as cut", "4 O, with 4 V at 0.43 Å, 4 O at 1.16 Å and TiV3 at 1.85 Å beneath it as cut"]}, "method": {"name": "r²SCAN on a slab", "program": "dft", "known_error": "In our r²SCAN tests on four faces of Fe and Ni, work functions were 0.25 to 1.0 eV too low, and Fe's mean surface energy matched measurement; other magnets' are untested."}, "notes": ["The slab was started in the crystal's magnetic order, and no other was tried at the face.", "The surface stress is rough: in our test on one face of a metal, it went from 0.8 to 1.9 N/m with the mesh and the thickness.", "The moments are sizes, for each element's outermost atoms, however deep those lie. Each is within a sphere whose radius is about 0.4 of its atom's shortest bond, so a change in that bond at the face changes the value by that alone.", "The cut breaks 14.7 V–O (1.94 to 2.00 Å) bonds per nm², for the two new faces together.", "The slab's two sides differ, so its energy and stress are their means, and any pair of numbers is in the order of the terminations.", "In r²SCAN+U (U = 1.4 eV on Ti and 1 eV on V) the crystal has a gap of 0.30 eV. Here it's relaxed and cut without the U, which our slabs keep only for closed shells, or for magnets with a clear gap. The slab's d or f electrons may still have settled in other orbitals than the crystal's, which isn't checked directly.", "The slab's atoms weren't shaken in DFT, so any distortion that orders the orbitals at the face may have been missed. In our tests with a U on six faces whose ions have a choice of orbitals, shaking lowered two surface energies, by 12 and 23%.", "The slab is bare and stoichiometric. A learned potential (PET-OMat) chose its cut and starting positions, from which r²SCAN relaxed it, with its middle held. A reconstruction may have been missed, and no other thickness was tried.", "The remaining notes are on the crystal's structure and ground state.", "Without a U, r²SCAN can turn an insulating oxide or halide with moments into a metal.", "r²SCAN can give a metal moments that are too large, or that the real one lacks, and can choose the wrong order.", "r²SCAN's large moments on V made several metals' volumes over 5% too large in our tests."], "caution": "The crystal's structure or ground state is in some doubt; see the notes after the results.", "structure": {"cell": {"a": 5.504, "b": 8.897, "c": 8.874, "alpha": 67.69, "beta": 83.47, "gamma": 83.57}, "sites": [["Ti", "1a", 0.0016, 0.0033, 0.0045], ["V", "1a", 0.0126, 0.5038, 0.51], ["V", "1a", 0.0118, 0.2556, 0.2566], ["V", "1a", 0.0163, 0.7574, 0.7547], ["V", "1a", 0.396, 0.1033, 0.0988], ["V", "1a", 0.4048, 0.8504, 0.8486], ["V", "1a", 0.397, 0.3501, 0.3539], ["V", "1a", 0.3942, 0.6011, 0.6023], ["V", "1a", 0.5098, 0.2562, 0.756], ["V", "1a", 0.5167, 0.5046, 0.0054], ["V", "1a", 0.5154, 0.7538, 0.2557], ["V", "1a", 0.5143, 0.0058, 0.5048], ["V", "1a", 0.8986, 0.5962, 0.1071], ["V", "1a", 0.9003, 0.1016, 0.5972], ["V", "1a", 0.8928, 0.3564, 0.8505], ["V", "1a", 0.8986, 0.8491, 0.3535], ["O", "1a", 0.0504, 0.8053, 0.9619], ["O", "1a", 0.0424, 0.2054, 0.053], ["O", "1a", 0.0489, 0.3014, 0.4604], ["O", "1a", 0.0547, 0.7099, 0.5559], ["O", "1a", 0.2025, 0.3939, 0.7128], ["O", "1a", 0.2059, 0.4577, 0.149], ["O", "1a", 0.2135, 0.9616, 0.6453], ["O", "1a", 0.2069, 0.8961, 0.2085], ["O", "1a", 0.3618, 0.0515, 0.8957], ["O", "1a", 0.3575, 0.5498, 0.3977], ["O", "1a", 0.3615, 0.6485, 0.804], ["O", "1a", 0.3606, 0.1482, 0.3008], ["O", "1a", 0.5457, 0.3045, 0.9618], ["O", "1a", 0.5476, 0.2093, 0.5519], ["O", "1a", 0.5515, 0.8024, 0.46], ["O", "1a", 0.5552, 0.7055, 0.0545], ["O", "1a", 0.7078, 0.3951, 0.2136], ["O", "1a", 0.7019, 0.461, 0.6458], ["O", "1a", 0.7138, 0.8976, 0.7089], ["O", "1a", 0.7128, 0.9581, 0.1434], ["O", "1a", 0.8616, 0.6462, 0.3087], ["O", "1a", 0.8653, 0.0521, 0.3947], ["O", "1a", 0.8625, 0.5532, 0.8986], ["O", "1a", 0.8614, 0.1449, 0.8056]], "relaxed_in": "r²SCAN", "starting_structure": "a calculated one from the Materials Project", "slab": {"atoms": 80, "thickness_A": 14.6, "surface_cell": {"a": 5.5, "b": 9.9, "gamma": 90.1}}}, "values": {"mean_surface_energy_J_per_m2": 1.41, "work_function_eV": [3.88, 3.7], "mean_tensile_surface_stress_averaged_over_directions_N_per_m": 0.6, "outer_atoms_move_out_from_slab_middle_A": [{"O": -0.03}, {"O": -0.05}], "moment_within_spheres_of_topmost_atoms_μB": [{"V": 1.3}, {"V": {"least": 1.08, "greatest": 1.55}}], "their_moment_within_spheres_in_the_crystal_μB": [{"V": 1.41}, {"V": 1.47}]}, "ground_state": {"method": "r²SCAN", "program": "dft", "energy_above_hull_meV_per_atom": 0, "magnetic_order": "ferrimagnetic", "kind_of_order_is_decided_in_this_method": false}, "notes_on_the_results": {"notes": ["Another cut of this face gives 1.39 J/m², as the mean of its two sides.", "The remaining notes are on the crystal's structure and ground state.", "The magnetic order is undecided, since the lowest states are too close to rank with confidence."]}, "run_times": {"this_property": ["The learned potential PET-OMat, first guess at the structure, which DFT may not use (40 atoms): 12 s on 4 vCPUs (AMD EPYC).", "The learned potential PET-OMat, screening and relaxations of candidate slabs, 5 runs: from 10 s (at most 96 atoms) to 5.8 min (at most 159 atoms, 10 faces) on 16 vCPUs, summing to 12 min.", "r²SCAN relaxation in a fixed cell, 5 runs (spin-polarised, cell with vacuum): from 10 min (80 atoms, 28 k-points, 8 steps) to 26 min (80 atoms, 35 k-points, 19 steps) on 16 vCPUs (AMD EPYC), summing to 88 min.", "r²SCAN single point, 8 runs (spin-polarised): from 6.3 min (40 atoms, 540 k-points) to 16 min (120 atoms, 30 k-points, cell with vacuum) on 16 vCPUs (AMD EPYC), summing to 75 min.", "Together these used 47 vCPU-hours.", "These runs were for 5 cuts of its faces together."]}}